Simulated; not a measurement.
{"formula": "Mg2RhIrO8", "space_group": "Cmmm", "property": "magnetic ordering temperature, exchange couplings and magnons", "method": {"name": "r²SCAN linear response, with a classical Monte Carlo", "program": "The DFT code and UppASD 6.0.2"}, "notes": ["These values belong to the calculated collinear order, which may well not be the real one, and another order would have others.", "The spins are turned slightly, with all the electrons free to relax, and the energy is mapped on E = −Σ J e·e over pairs of unit vectors, so a positive J favours parallel spins.", "The Curie–Weiss temperature is much rougher than an ordering temperature, and can have the wrong sign where couplings compete.", "A coupling's neighbours are the number of such pairs that an atom of its first site has, on average.", "An element's sites are numbered as they come in the structure.", "The values leave out spin–orbit coupling.", "The remaining notes are on the crystal's structure and ground state.", "Without a U, r²SCAN can turn an insulating oxide or halide with moments into a metal.", "The magnetic orders were compared without spin–orbit coupling, which is strong on Rh, and can change which is lowest.", "r²SCAN can give a metal moments that are too large, or that the real one lacks, and can choose the wrong order."], "caution": "The crystal's structure or ground state is in some doubt; see the notes after the results.", "structure": {"cell": {"a": 6.406, "b": 6.575, "c": 6.143}, "sites": [["Mg", "4k", 0, 0, 0.2458], ["Rh", "2b", 0.5, 0, 0], ["Ir", "2c", 0.5, 0, 0.5], ["O", "4g", 0.2116, 0, 0], ["O", "4h", 0.2158, 0, 0.5], ["O", "8n", 0, 0.3124, 0.2559]], "relaxed_in": "r²SCAN", "starting_structure": "a calculated one from the Alexandria database"}, "values": {"curie_temperature_K": 18, "mean_field_temperature_K": 22, "curie_weiss_temperature_K": 22, "model_keeps_the_order": true, "magnon_bandwidth_meV": 12, "spin_wave_stiffness_meV_Å2": 45, "exchange_stiffness_pJ_per_m": 0.28, "mean_spins_with_what_they_induce_μB": {"Rh": 2.0}, "chief_couplings": [{"pair": "Rh–Rh", "distance_Å": 4.59, "neighbours": 4, "J_meV": 0.61}, {"pair": "Rh–Rh", "distance_Å": 6.14, "neighbours": 2, "J_meV": -0.65}, {"pair": "Rh–Rh", "distance_Å": 6.57, "neighbours": 2, "J_meV": 0.25}, {"pair": "Rh–Rh", "distance_Å": 7.67, "neighbours": 8, "J_meV": 0.46}, {"pair": "Rh–Rh", "distance_Å": 9.0, "neighbours": 4, "J_meV": 0.11}, {"pair": "Rh–Rh", "distance_Å": 9.18, "neighbours": 4, "J_meV": 0.1}]}, "ground_state": {"method": "r²SCAN", "program": "dft", "energy_above_hull_meV_per_atom": 100, "magnetic_order": "ferromagnetic", "kind_of_order_is_decided_in_this_method": false}, "notes_on_the_results": {"notes": ["In this calculation it is an insulator, with a gap of 0.11 eV. That is judged on a k-mesh, between whose points so narrow a gap may close. The moment on O1 (0.42 μB) counts as induced, and not as a spin. Induced moments are by Hirshfeld's partitioning.", "All of one atom's couplings add up to: Rh +5.72 meV. The model fades them out between 7 and 14 Å, and each sum is of the faded ones, though the chief couplings are given whole.", "In the model this order is stable against every small turn, so no spiral, canting or other order lies lower.", "The magnons are from linear spin-wave theory without anisotropy. Their stiffness is the geometric mean of three principal values that run from 29 to 64 meV Å².", "The response is on a k-mesh of 216 points, with a smearing of 0.05 eV. The DFT code warned that this smearing is too wide for a gap on that mesh, so the couplings may be far from those at 0 K. The DFT code warned that this mesh is coarse for partly filled bands, so the couplings may be far off.", "The remaining notes are on the crystal's structure and ground state.", "The magnetic order is undecided, since the lowest states are too close to rank with confidence."]}, "run_times": {"this_property": ["r²SCAN single point (12 atoms, 108 k-points, spin-polarised, light settings): 11 s on 4 vCPUs (AMD EPYC).", "r²SCAN single point with exchange couplings (12 atoms, 216 k-points, spin-polarised): 8.7 min on 4 vCPUs (Intel Xeon).", "UppASD, classical Heisenberg Monte Carlo temperature scan with the model's ground state and spin waves (1 spin and 44 couplings per cell, supercells of some thousands of spins): 2.0 min on 2 vCPUs (AMD EPYC).", "Together these used 40 vCPU-minutes."]}}